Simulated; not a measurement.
{"formula": "C7H11NO4S", "space_group": "P-1", "property": "relaxed structure and formation energy", "method": {"name": "r²SCAN+rVV10", "program": "dft", "known_error": "On molecular and organic crystals with hydrogen in our tests, none with a Hubbard U, it put 14 formation energies 0.1 eV per atom below their measured enthalpies, and made volumes 5% too small, on average. Its competing phases and elements may have used any of our builds. Put on one zero, their energies agreed within 0.13 meV per atom in nine of ten, but about one magnetic run in fifty ended in another state."}, "notes": ["The hull is built from a list of measured and predicted phases of these elements, in the same method. Most of those were relaxed by a learned potential and then loosely by DFT, which in a few left the potential's cell as it was.", "The formation energy leaves out zero-point energy, which matters with so much hydrogen, and in our tests those of compounds rich in N–H bonds lay 0.06 to 0.19 eV per atom below their measured enthalpies.", "The cohesive energy is relative to free atoms, and not to free molecules.", "An organic compound can lie far above the hull and still keep, since its bonds change only over high barriers.", "The groups are judged by their atoms' distances, and leave out bonds to metals.", "A label such as C1 counts that element's sites, in the structure's order.", "The formation energy is relative to graphite, H₂ molecules, O₂ molecules, N₂ molecules and orthorhombic S₈.", "Our list of phases has no other structure of this formula, so none was compared.", "In a crystal of molecules, the gap in r²SCAN+rVV10 was typically 35 to 45% narrower than by G₀W₀ in our tests."], "values": {"formation_energy_eV_per_atom": -0.463, "energy_above_hull_meV_per_atom": 142, "cohesive_energy_eV_per_atom": 4.59, "band_gap_eV": 4.39, "gap_is_direct": true, "least_direct_gap_eV": 4.39, "density_g_per_cm3": 1.61, "volume_Å3_per_atom": 8.81, "magnetic_order": "none", "covalent_groups_of_non_metals_per_formula_unit": {"C7H9NO3S": 1, "H2O": 1}, "dimensions_of_bonding": 0, "is_polar": false, "nearest_neighbours_Å": {"H–O": 0.97, "H–N": 1.03, "C–H": 1.08, "C–C": 1.38, "O–S": 1.45}, "neighbours": {"C1, C4 and C6": "1 H at 1.08 to 1.09 Å and 2 C at 1.38 to 1.40 Å (C–C–C 119 to 122°)", "C2": "2 C at 1.38 and 1.40 Å and 1 N at 1.46 Å", "C3": "3 C (2 at 1.40 and 1 at 1.50 Å)", "C5": "2 C at 1.39 Å (121° apart) and 1 S at 1.77 Å", "C7": "3 H at 1.09 Å and 1 C at 1.50 Å", "H1 and H5": "1 N at 1.03 to 1.04 Å, facing 1 O at 1.76 to 1.78 Å (N–H···O 165°)", "H2, H4, H6, H9, H10 and H11": "1 C at 1.08 to 1.09 Å", "H3": "1 N at 1.06 Å, facing 1 O at 1.63 Å (N–H···O 177°)", "H7 and H8": "1 O at 0.97 to 0.98 Å, facing 1 O at 1.78 to 1.85 Å (O–H···O 158 to 171°)", "O1": "2 H at 0.97 and 0.98 Å (105° apart)", "O2, O3 and O4": "1 S at 1.45 to 1.47 Å", "N": "3 H (1 at 1.03, 1 at 1.04 and 1 at 1.06 Å) and 1 C at 1.46 Å", "S": "3 O (1 at 1.45 and 2 at 1.47 Å) and 1 C at 1.77 Å"}, "lowest_mixture_of_other_formulas": [{"formula": "H2O", "space_group": "R-3", "share_of_atoms": 0.417, "formation_energy_eV_per_atom": -1.067, "structure_is_from": "the Materials Project"}, {"formula": "C", "share_of_atoms": 0.285}, {"formula": "(NH4)2CO3·H2O", "space_group": "Pnma", "share_of_atoms": 0.118, "formation_energy_eV_per_atom": -0.855, "structure_is_from": "OQMD"}, {"formula": "(NH4)2S5", "space_group": "P2_1/c", "share_of_atoms": 0.104, "formation_energy_eV_per_atom": -0.3, "structure_is_from": "the Materials Project"}, {"formula": "(NH4)2S", "space_group": "Fm-3m", "share_of_atoms": 0.076, "formation_energy_eV_per_atom": -0.377, "structure_is_from": "OQMD"}], "energy_above_that_mixture_meV_per_atom": 142}, "measured": ["Measured at 296 K: a = 6.028 Å, b = 8.514 Å, c = 8.817 Å, α = 93.83°, β = 96.66° and γ = 93.35° (Shubnell and Squattrito, Acta Crystallographica C, 1994; COD 2009943). The relaxed volume is 5.5% smaller. In the measured cell, the relaxed fractional coordinates put the farthest atom 0.34 Å from its measured place.", "Measured: volume 9.32 Å³/atom (296 K, diffraction)."], "structure": {"cell": {"a": 5.847, "b": 8.475, "c": 8.67, "alpha": 92.41, "beta": 97.47, "gamma": 96.28}, "sites": [["C", "2i", -0.0004, 0.2301, 0.3238], ["C", "2i", 0.0753, 0.7008, 0.3735], ["C", "2i", 0.1142, 0.2184, 0.6028], ["C", "2i", 0.1483, 0.1862, 0.4487], ["C", "2i", 0.1911, 0.694, 0.6474], ["C", "2i", 0.2293, 0.6584, 0.4957], ["C", "2i", 0.2725, 0.1688, 0.7372], ["H", "2i", -0.0316, 0.5886, 0.1549], ["H", "2i", 0.0323, 0.2064, 0.2053], ["H", "2i", 0.1492, 0.761, 0.1524], ["H", "2i", 0.1777, 0.0901, 0.81], ["H", "2i", 0.2493, 0.5912, 0.2143], ["H", "2i", 0.2965, 0.1262, 0.4264], ["H", "2i", 0.3372, 0.8803, -0.0069], ["H", "2i", 0.2777, 0.022, 0.0934], ["H", "2i", 0.3559, 0.2711, 0.8127], ["H", "2i", 0.3741, 0.5958, 0.4731], ["H", "2i", 0.4075, 0.1052, 0.6962], ["O", "2i", 0.2189, 0.9146, 0.0531], ["O", "2i", 0.2473, 0.5688, 0.9161], ["O", "2i", 0.5197, 0.7933, 0.873], ["O", "2i", 0.4662, 0.4627, 0.2626], ["N", "2i", 0.1125, 0.6589, 0.2148], ["S", "2i", 0.3889, 0.6428, 0.8052]], "relaxed_in": "r²SCAN+rVV10", "before_relaxation": {"source": "a measured one from the Crystallography Open Database", "space_group": "P-1", "cell": {"a": 6.028, "b": 8.514, "c": 8.817, "alpha": 93.83, "beta": 96.66, "gamma": 93.35}, "sites": [["C", "2i", 0.0158, 0.234, 0.3298], ["C", "2i", 0.0748, 0.6981, 0.3745], ["C", "2i", 0.1151, 0.2211, 0.6035], ["C", "2i", 0.1554, 0.1898, 0.4528], ["C", "2i", 0.1763, 0.6907, 0.6437], ["C", "2i", 0.221, 0.6552, 0.4949], ["C", "2i", 0.2688, 0.1696, 0.7348], ["H", "2i", 0.011, 0.595, 0.168], ["H", "2i", 0.055, 0.209, 0.221], ["H", "2i", 0.146, 0.753, 0.165], ["H", "2i", 0.212, 0.082, 0.783], ["H", "2i", 0.242, 0.595, 0.217], ["H", "2i", 0.277, 0.137, 0.439], ["H", "2i", 0.2875, 0.891, 0.0001], ["H", "2i", 0.2973, 0.0273, 0.1043], ["H", "2i", 0.315, 0.256, 0.811], ["H", "2i", 0.346, 0.598, 0.477], ["H", "2i", 0.373, 0.111, 0.696], ["O", "2i", 0.2089, 0.9345, 0.0796], ["O", "2i", 0.2242, 0.5703, 0.9072], ["O", "2i", 0.4768, 0.7904, 0.8685], ["O", "2i", 0.488, 0.4661, 0.2611], ["N", "2i", 0.1218, 0.6555, 0.2177], ["S", "2i", 0.364, 0.6416, 0.8021]]}}, "notes_on_the_results": {"notes": ["DFT reaches this structure both by itself and after a learned potential has taken the relaxation's first steps. No distortion of lower symmetry was looked for, except any that an order of spins or orbitals brings, so the crystal may be unstable against one.", "Its volume ends 6% smaller than in the measured structure from which it began. The calculation leaves out thermal and zero-point expansion.", "The strongest bonds, judged by their lengths, form separate C₇H₉O₃NS and H₂O groups, and the shortest contact between those is H–O at 1.63 Å. Between atoms other than H it is O–N at 2.69 Å.", "No moments survive from a start with parallel spins.", "The band gap is direct, at the zone-boundary point k = (0.5, −0.5, 0). Here k is in the reciprocal axes of the conventional cell."]}, "run_times": {"relaxation_and_ground_state": ["The learned potential PET-MAD, first guess at the structure, which DFT may not use (48 atoms): 27 s on 4 vCPUs (Intel Xeon).", "r²SCAN+rVV10 single point, 2 runs (48 atoms, 24 k-points, spin-polarised): 13 to 15 s each on 16 vCPUs (AMD EPYC).", "r²SCAN+rVV10 relaxation, 4 runs (48 atoms): from 16 s (18 k-points, 8 steps) to 26 s (24 k-points, 14 steps) on 16 vCPUs (AMD EPYC), summing to 84 s.", "r²SCAN+rVV10 single point with band energies, 2 runs (48 atoms, 24 k-points): 11 s (bands at 30 k-points) and 22 s (bands at 108 k-points) on 16 vCPUs.", "Together these used 40 vCPU-minutes."]}}